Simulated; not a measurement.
{"formula": "BaIr2GaB", "space_group": "I4mm", "property": "Mössbauer parameters", "of": {"nucleus": "193Ir"}, "method": {"name": "r²SCAN", "program": "dft", "known_error": "These runs use's own PAW data, which differ from the ground state's."}, "notes": ["Spin–orbit coupling is left out, which can move the gradients at and beside Ir. In our tests it moved some heavy elements' by next to nothing, and Bi's in Bi₂Se₃ by over half."], "structure": {"cell": {"a": 4.082, "c": 11.988}, "sites": [["Ba", "2a", 0, 0, 0], ["Ir", "4b", 0, 0.5, 0.2221], ["Ga", "2a", 0, 0, 0.3389], ["B", "2a", 0, 0, 0.6812]], "relaxed_in": "r²SCAN", "starting_structure": "a calculated one from the Open Quantum Materials Database"}, "values": {"sites": {"Ir": {"isomer_shift_mm_per_s": 0.18, "quadrupole_splitting_mm_per_s": 6.33, "Vzz_1e21_V_per_m2": 40.4, "asymmetry": 0.31, "Vzz_axis": "along c"}}}, "ground_state": {"method": "r²SCAN", "program": "dft", "energy_above_hull_meV_per_atom": 28, "magnetic_order": "none"}, "notes_on_the_results": {"notes": ["The parameters are for atoms at rest. Velocities are for the γ ray of 73 keV. The splitting has the sign of eQVzz, for the ground level's tabulated quadrupole moment Q of +751 mb (Stone, IAEA, INDC(NDS)-0833, 2021).", "By Löwdin's projections in the DFT code, Ir's d orbitals hold 7.96 electrons, and dxy + dx²−y² − (dxz + dyz)/2 − dz² is −0.29, with z along the axis of Vzz. These counts move charge from anions to cations, so they compare only between sites with like neighbours, and to about 0.03 electron. A positive imbalance makes Vzz more positive, but uneven p orbitals, which aren't counted, often outweigh it.", "The isomer shift is against Ir metal, from the density at the nucleus by a straight line that is fitted to the measured shifts of 7 sites. So few sites make the known error itself unsure, and five of them are complex ions, which we calculated in salts of our own choice."]}, "run_times": {"this_property": ["r²SCAN single point with electric field gradients (5 atoms, 4,000 k-points): 1.9 min on 4 vCPUs (Intel Xeon).", "r²SCAN single point with electric field gradients on a coarser k-mesh as a check (5 atoms, 1,944 k-points): 37 s on 4 vCPUs (Intel Xeon).", "r²SCAN single point (5 atoms, 864 k-points): 17 s on 4 vCPUs (AMD EPYC).", "Together these used 11 vCPU-minutes."]}}